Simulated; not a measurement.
{"formula": "YWFe6Co5", "space_group": "Imm2", "property": "electric field gradients and quadrupole couplings", "method": {"name": "r²SCAN", "program": "dft", "known_error": "In our tests on 74 crystals, none a known magnet or with a U, 83 quadrupole couplings lay typically 10% from the measured ones, but small ones can be far off, and in four salts with nearly degenerate d orbitals Fe's Mössbauer splittings were mostly 1.6 to 3 times too large."}, "notes": ["The gradients are for atoms at rest. Vzz is the tensor's principal value of largest size. A coupling is the size of eQVzz/h, for the isotope's tabulated quadrupole moment Q (Stone, IAEA, INDC(NDS)-0833, 2021). A site's number counts its element's sites in the structure's order.", "Spin–orbit coupling is left out, which can move the gradients at and beside W. In our tests it moved some heavy elements' by next to nothing, and Bi's in Bi₂Se₃ by over half.", "We haven't compared a gradient at W with measurement, so the known error doesn't cover it.", "The gradients are those of the magnetic state, whose order, uneven filling of the orbitals or slight distortion can give a site a gradient or an asymmetry that the structure's symmetry forbids. Where it makes a site's atoms differ, the largest is given. An NQR line leaves out the hyperfine field of that order, which would split it.", "The remaining notes are on the crystal's structure and ground state.", "r²SCAN puts the magnetic metals Cr, Fe and Co too low in energy beside many of their compounds, so one that has been made can seem unstable, most of all where that element is among its competing phases.", "r²SCAN can give a metal moments that are too large, or that the real one lacks, and can choose the wrong order."], "caution": "Some of these results are doubtful; see the notes after them.", "structure": {"cell": {"a": 4.699, "b": 8.557, "c": 8.439}, "sites": [["Y", "2a", 0, 0, 0], ["W", "2a", 0, 0, 0.3742], ["Fe", "2b", 0, 0.5, 0.2743], ["Fe", "2b", 0, 0.5, 0.7265], ["Fe", "8e", 0.2496, 0.249, 0.7545], ["Co", "2a", 0, 0, 0.6572], ["Co", "4d", 0, 0.2698, 0.5068], ["Co", "4d", 0, 0.3642, 0.0042]], "relaxed_in": "r²SCAN", "starting_structure": "a calculated one from the Materials Project"}, "values": {"sites": {"Y": {"Vzz_1e21_V_per_m2": -1.81, "asymmetry": 0.17}, "W": {"Vzz_1e21_V_per_m2": -14.1, "asymmetry": 0.18}, "Fe1": {"Vzz_1e21_V_per_m2": -6.28, "asymmetry": 0.12}, "Fe2": {"Vzz_1e21_V_per_m2": -5.47, "asymmetry": 0.7}, "Fe3": {"Vzz_1e21_V_per_m2": -4.51, "asymmetry": 0.82}, "Co1": {"Vzz_1e21_V_per_m2": -2.82, "asymmetry": 0.14, "Vzz_axis": "along b", "isotope": "59Co", "quadrupole_coupling_size_MHz": 28.7, "highest_NQR_line_MHz": 6.13}, "Co2": {"Vzz_1e21_V_per_m2": -5.56, "asymmetry": 0.17, "Vzz_axis": "along c", "isotope": "59Co", "quadrupole_coupling_size_MHz": 56.5, "highest_NQR_line_MHz": 12.1}, "Co3": {"Vzz_1e21_V_per_m2": -3.85, "asymmetry": 0.12, "Vzz_axis": "at 81° to its shortest bond (to Co)", "isotope": "59Co", "quadrupole_coupling_size_MHz": 39.1, "highest_NQR_line_MHz": 8.37}}}, "ground_state": {"method": "r²SCAN", "program": "dft", "energy_above_hull_meV_per_atom": 195, "magnetic_order": "ferromagnetic"}, "notes_on_the_results": {"notes": ["By Löwdin's projections, Co1's d orbitals hold 7.79 electrons, and dxy + dx²−y² − (dxz + dyz)/2 − dz² is 0.00, with z along the axis of Vzz; Co2's d orbitals hold 7.76 electrons, and dxy + dx²−y² − (dxz + dyz)/2 − dz² is −0.04, with z along the axis of Vzz; Co3's d orbitals hold 7.71 electrons, and dxy + dx²−y² − (dxz + dyz)/2 − dz² is −0.07, with z along the axis of Vzz. These counts move charge from anions to cations, so they compare only between sites with like neighbours, and to about 0.03 electron. A positive imbalance makes Vzz more positive, but uneven p orbitals, which aren't counted, often outweigh it.", "At Y, W, Fe1, Fe2 and Fe3, a coarser mesh of k-points may change the gradient by up to a quarter, or by 0.04 × 10²¹ V/m² where it is small.", "Where the asymmetry is near 1, Vzz's sign and axis say little."]}, "run_times": {"this_property": ["r²SCAN single point with electric field gradients, 2 runs (13 atoms, spin-polarised): 2.6 min (540 k-points) and 7.4 min (1,215 k-points) on 16 vCPUs (Intel Xeon).", "r²SCAN single point (13 atoms, 540 k-points, spin-polarised): 94 s on 16 vCPUs (AMD EPYC).", "Together these used 3.1 vCPU-hours."]}}